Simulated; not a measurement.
{"formula": "InHfF5", "space_group": "P2_1/c", "property": "band gap", "method": {"name": "HSE06, without phonons or spin–orbit coupling, but for the values that name the coupling", "program": "dft"}, "notes": ["HSE06's band edges were sought on its k-mesh, at points where the ground state's bands lie at or near their edges, and where its own levels pointed to a narrower gap. So a place that symmetry doesn't fix is usually taken from those bands, and is only rough.", "The change that spin–orbit coupling makes to the gap is from HSE06 made self-consistent with it.", "Coordinates of k are in the reciprocal axes of the conventional cell."], "values": {"band_gap_eV": 4.1, "gap_type": "indirect", "valence_top_at": "near k = (0.46, 0.25, −0.04)", "conduction_bottom_at": "near k = (0.08, 0, −0.2)", "least_direct_gap_eV": 4.16, "least_direct_gap_at": "zone-boundary point k = (0.5, 0, 0)", "band_gap_with_spin_orbit_eV": 4.08, "least_direct_gap_with_spin_orbit_eV": 4.14}, "structure": {"cell": {"a": 7.434, "b": 7.894, "c": 7.834, "beta": 114.32}, "sites": [["In", "4e", 0.0187, 0.0992, 0.2963], ["Hf", "4e", 0.4856, 0.6635, 0.6608], ["F", "4e", 0.1942, 0.7077, 0.5872], ["F", "4e", 0.2308, 0.2218, 0.6763], ["F", "4e", 0.3271, 0.0128, 0.9391], ["F", "4e", 0.4705, 0.7124, 0.9249], ["F", "4e", 0.4801, 0.5626, 0.2023]], "relaxed_in": "r²SCAN", "starting_structure": "a guess, made by putting other elements into another crystal's structure, and relaxing or resizing it with learned potentials"}, "ground_state": {"method": "r²SCAN", "program": "dft", "energy_above_hull_meV_per_atom": 7, "band_gap_eV": 3.52, "band_gap_with_spin_orbit_eV": 3.5, "magnetic_order": "none"}, "notes_on_the_results": {"on_the_method": {"known_error": "In our tests on ten ionic halides to which it gave 4 to 6 eV, HSE06 was 1.1 to 2.6 eV narrower than the measured band gap."}}, "run_times": {"this_property": ["HSE06 single point with band energies, 2 runs (28 atoms): 30 s (12 k-points, bands at 3 k-points) and 46 s (20 k-points, bands at 10 k-points) on 16 vCPUs (AMD EPYC).", "HSE06+SOC single point with band energies (28 atoms, 12 k-points, bands at 3 k-points): 2.1 min on 32 vCPUs (AMD EPYC).", "Together these used 86 vCPU-minutes."]}}